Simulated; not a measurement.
{"formula": "ZrO2", "space_group": "P4_2/nmc", "property": "point defect", "of": {"defect": "Ni on Zr's site"}, "method": {"name": "HSE06 supercell at one k-point, with the atoms relaxed from where r²SCAN left them after a search in PBEsol, and corrected for its size, with r²SCAN's changes of energy in a larger supercell of 144 atoms", "program": "VASP 6.6.1, with our DFT code for the band gap and the permittivities, and pydefect 0.10.1 for the correction", "known_error": "Twelve levels of V to Ni in five semiconductors, none an oxide or halide, lay 0.2 eV too near the valence band on average and up to 0.75; those tests had no larger supercell and no relaxation in the hybrid. This method failed a later check on 3d metals on a host atom's site, though it would have passed without the cases in Ge. It missed 10 of 29 measured levels, and we allowed at most a fifth. With each missed one put at a band edge, it was off by 22% of the gap on average, and a guess of mid-gap by 22%. That leaves out 16 more, which it hadn't settled or hadn't been run for. Of the 14 in hosts other than Ge it missed 1, and was off by 9%, against that guess's 22%."}, "notes": ["Charges from +4 to −4 were calculated, in a supercell of 60 atoms whose images lie 9.6 Å apart. There, at one mean-value k-point, away from Γ, VASP relaxed 55 defect structures with PBEsol, and then, with r²SCAN, the best at each charge that the defect held. A relaxation stops, often at its first step in the second functional, once it is predicted to gain under 4 meV more in the first or 8 meV in the second, and that gain is counted. One that runs out of steps may have up to 50 meV left. The size correction (after Kumagai and Oba) uses a static permittivity of 18 to 75 by axis.", "VASP then relaxed the perfect cell and ten of the defect's structures in HSE06, on the same lattice. The perfect cell's atoms moved by up to 0.01 Å, which gained 0.01 eV, and the defect's structures were given the same moves beforehand. The valence-band top is the perfect cell's highest level, moved by r²SCAN's step from its k-point to the true top. The gap of 5.73 eV is HSE06's by our DFT code on r²SCAN's structure, plus the 0.02 eV by which relaxing widened it at the cell's k-point.", "The remaining notes are on the crystal's structure and ground state.", "The gap in r²SCAN is typically 20 to 30% too narrow, by our tests."], "caution": "Some of these results are doubtful; see the notes after them.", "structure": {"origin_choice": 2, "cell": {"a": 3.601, "c": 5.228}, "sites": [["Zr", "2a", 0.75, 0.25, 0.75], ["O", "4d", 0.25, 0.25, 0.0532]], "relaxed_in": "r²SCAN", "starting_structure": "a calculated one from the Materials Project"}, "values": {"stable_charges": null, "transition_levels": null}, "ground_state": {"method": "r²SCAN", "program": "our DFT code", "energy_above_hull_meV_per_atom": 27, "magnetic_order": "none"}, "notes_on_the_results": {"notes": ["With r²SCAN, VASP also relaxed the states that are stable or nearly so in a larger supercell, of 144 atoms whose images lie 12.7 Å apart, and corrected them likewise. That changed their energies by +0.51 eV at +4, +0.44 eV at +3, +0.04 eV at +2, −0.04 eV at +1, −0.01 eV at 0, +0.08 eV at −1, +0.10 eV at −2, +0.17 eV at −3 and +0.22 eV at −4. HSE06 wasn't run in that cell, and its energies at those charges are given the same changes. A still larger cell might move a level by up to as much again, either way.", "Its levels in HSE06 aren't settled, since not every run finished soundly.", "Counting from the valence-band top, the study from r²SCAN's energies, in HSE06's gap of 5.71 eV on r²SCAN's structure, has (+4/+3) at 0.61 eV; (+3/+2) at 1.24 eV; (+2/−1) at 1.52 eV; (−1/−2) at 2.32 eV; (−2/−3) at 4.84 eV; (−3/−4) at 5.20 eV.", "These further numbers aren't settled. By HSE06's own states, at +4, +3, +2, 0, −1, −2, −3 and −4, (+4/+2) lies 1.17 eV above the valence-band top, (+2/−1) lies 1.42 eV above the valence-band top, (−1/−2) lies 1.81 eV above the valence-band top, (−2/−3) lies 0.76 eV below the conduction-band bottom and (−3/−4) lies 0.04 eV below the conduction-band bottom.", "This defect has no settled list of stable charges in HSE06 or DD-RSH-CAM, so the functionals aren't compared on those, or on whether it has donor or acceptor levels. The one level that can be compared is (−1/−2): r²SCAN and DD-RSH-CAM put it 41% and 30% of the way up their gaps, and differ by 11% of the gap. Levels that aren't settled in HSE06 or DD-RSH-CAM are left out of this comparison, and the functionals may differ more on those. These results aren't independent: each hybrid starts from r²SCAN's structures and spins and tries no other charge, and r²SCAN takes HSE06's band edges.", "Across a series of dopants on Zr's site in this crystal, r²SCAN, HSE06 and DD-RSH-CAM mostly agree on the trend of the levels that all three give as values. Among 11 dopants, 37 pairs of those levels have the same charges and lie at least 5% of the gap apart in some functional, and all three put 35 of these pairs in the same order. That leaves out any level that one of them doesn't settle, on which they may agree less. On whether a dopant can turn positive, negative, both or neither anywhere in the gap, they agree for 9 of the 9 whose stable charges all three give.", "The remaining notes are on the crystal's structure and ground state.", "The crystal lies 27 meV per atom above another structure of this formula, a measured one (COD 2300296) in space group P2_1/c."]}, "run_times": {"this_property": ["Our DFT code, r²SCAN single point (6 atoms, 150 k-points): 6 s on 4 vCPUs (Intel Xeon).", "Our DFT code, HSE06 single point with band energies (6 atoms, 72 k-points, bands at 4 k-points): 11 s on 16 vCPUs (AMD EPYC).", "Our DFT code, r²SCAN single point with band energies (6 atoms, 256 k-points, bands at 4 k-points): 9 s on 4 vCPUs (Intel Xeon).", "Our DFT code, r²SCAN DFPT Γ-point phonons, permittivity and Born charges with their ground state (6 atoms, 150 k-points, further k-points of its own for the field's response): 19 s on 4 vCPUs (AMD EPYC).", "pydefect, finite-size charge corrections, 86 runs: 1 to 4 s each on 4 vCPUs (AMD EPYC), summing to 3.3 min.", "Its runs, timed or not, include those on the perfect crystal, and the semilocal search for the defect's structures."]}}